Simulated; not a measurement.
{"formula": "PrAgPb", "space_group": "P6_3mc", "property": "electric field gradients and quadrupole couplings", "method": {"name": "r²SCAN", "program": "our DFT code", "known_error": "In our tests on 74 crystals, 83 quadrupole couplings of various elements lay typically 10% from the measured ones, and within 25% four times in five, though small ones can be far off."}, "notes": ["The gradients are for atoms at rest. Vzz is the tensor's principal value of largest size.", "Spin–orbit coupling is left out, which can move the gradients at and beside Pb. In our tests it moved some heavy elements' by next to nothing, and Bi's in Bi₂Se₃ by over half.", "We haven't compared a gradient at Pb with measurement, so the known error doesn't cover it.", "In our tests on five metals of lanthanides with 4f in the core, each relaxed in both codes, our DFT code's and VASP's gradients at atoms other than the lanthanide and Pt differed by up to a quarter, and small ones and their asymmetries by more.", "The remaining notes are on the crystal's structure and ground state.", "Pr is calculated as trivalent, with its 4f electrons held in the core, so their moment and levels are left out. Its PAW file is pslibrary's, regenerated with an added f projector that was set by agreement with VASP.", "The ground state's values with spin–orbit coupling are our DFT code's without it, plus the changes that VASP finds in r²SCAN, since our DFT code can't add it with our PAW files that hold 4f electrons in the core."], "caution": "Some of these results are doubtful; see the notes after them.", "structure": {"cell": {"a": 4.874, "c": 7.8}, "sites": [["Pr", "2a", 0, 0, 0], ["Ag", "2b", "1/3", "2/3", 0.1923], ["Pb", "2b", "1/3", "2/3", 0.7813]], "relaxed_in": "r²SCAN", "starting_structure": "a calculated one from the Materials Project"}, "values": {"sites": {"Pr": {"Vzz_1e21_V_per_m2": null}, "Ag": {"Vzz_1e21_V_per_m2": 2.77, "asymmetry": 0.0, "Vzz_axis": "along c (towards a neighbouring Pb)"}, "Pb": {"Vzz_1e21_V_per_m2": 13.0, "asymmetry": 0.0}}}, "ground_state": {"method": "r²SCAN", "program": "our DFT code", "energy_above_hull_meV_per_atom": 0, "magnetic_order_without_4f_moments": "none"}, "notes_on_the_results": {"notes": ["In 10²¹ V/m², Vzz comes out as −2.04 (asymmetry 0.00) at Pr. That isn't given as a value, since the 4f electrons are frozen as a round shell, which leaves out their own gradient.", "By Löwdin's projections, Ag's d orbitals hold 9.78 electrons, and dxy + dx²−y² − (dxz + dyz)/2 − dz² is −0.04, with z along the axis of Vzz. These counts move charge from anions to cations, so they compare only between sites with like neighbours, and to about 0.03 electron. A positive imbalance makes Vzz more positive, but uneven p orbitals, which aren't counted, often outweigh it.", "At Pb, a coarser mesh of k-points may change the gradient by up to a quarter, or by 0.04 × 10²¹ V/m² where it is small.", "The remaining notes are on the crystal's structure and ground state.", "Learned potentials relaxed some other structures of this formula and put them higher, and DFT didn't calculate them, so one may still be lower."]}, "run_times": {"this_property": ["Our DFT code, r²SCAN single point with electric field gradients (6 atoms, 3,179 k-points): 16 s on 16 vCPUs (AMD EPYC).", "Our DFT code, r²SCAN single point with electric field gradients (6 atoms, 1,352 k-points): 23 s on 4 vCPUs (AMD EPYC).", "Our DFT code, r²SCAN single point (6 atoms, 700 k-points): 15 s on 4 vCPUs (AMD EPYC).", "Together these used 6.8 vCPU-minutes."]}}